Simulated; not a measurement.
{"series": "Crystals in Pm-3n with 2 Sb and 6 X in the primitive cell: Hall coefficients", "what_changes": "the element X, and at times its site or the structure's type", "about": "These values are gathered from the members' own records, and the series may have further members that aren't given here. A pair of members is compared in the methods that have both. The methods disagree on it if two put it in opposite orders, each by more than any stated margin, and it's otherwise too close to tell if one is within that margin. Signs are counted likewise. A percentage is null where the mean size is within the margin. Agreement between methods doesn't show that they're right.", "quantities": [{"quantity": "the mean weak-field Hall coefficient at 295 K, for equal mean free paths, in 1e-10 m³/C", "methods_and_checks": ["Plane-wave PAW DFT, on perfect crystals at zero pressure, some of which may really be disordered, or stable only at another pressure or temperature. The main method is r²SCAN. Every method takes the main one's 0 K lattice. The transport is semiclassical, and the scattering isn't calculated: all states are assumed to have equal paths. The mean is a third of the Hall tensor's trace, and is negative for electrons. Our Hall coefficients missed their lab check, which was fixed beforehand for equal paths. In 15 nonmagnetic compounds at room temperature, two of them silicides and none an aluminide, the main method's differed from the measured ones by a median 59%, with one sign wrong, and 5 of 14 elements' signs were wrong too. For equal times the compounds' differed by 57%, with no sign wrong. With the phonons' own scattering they differed by 39%, with no sign wrong, in the 14 that gave a value. Most of the measurements are of films or were read off figures, and three doubtful ones were left out. Other studies of three of our worst misses, which we looked for only afterwards, differ from those used by up to tenfold and lie nearer to ours, so these figures may overstate our errors up to twofold."], "members": [{"member": "V3Sb (Pm-3n)", "note": "In HSE06 the program found a gap on its coarse mesh, and warned that it may be false. In r²SCAN the Hall tensor's terms change sharply with energy, which our row of energies may not resolve, so at 295 K it may be 10% off or more.", "r²SCAN": 8.86, "PBEsol": 5.44, "LAK": 9.58, "HSE06": -13.1, "r²SCAN with spin–orbit coupling": 8.61}, {"member": "Nb3Sb (Pm-3n)", "note": "The mean Hall coefficient's sign depends on the scattering: r²SCAN's for equal paths is the opposite of that for equal times, and so may be wrong. In r²SCAN its bands' parts of the mean Hall coefficient for equal paths nearly cancel, so unequal scattering could change even its sign.", "r²SCAN": 4.98, "PBEsol": 4.02, "LAK": 7.88, "HSE06": 7.21, "r²SCAN with spin–orbit coupling": 5.21}, {"member": "Ta3Sb (Pm-3n)", "note": "In r²SCAN its bands' parts of the mean Hall coefficient for equal paths nearly cancel, so unequal scattering could change even its sign.", "r²SCAN": 5.69, "PBEsol": 4.35, "LAK": 7.66, "HSE06": 6.62, "r²SCAN with spin–orbit coupling": 8.52}], "agreement": {"margin": 0.05, "all methods": {"on_each_member's_sign": {"agree": 2, "disagree": 1}, "on_each_pair's_order": {"agree": 0, "disagree": 3}}, "PBEsol against r²SCAN": {"on_each_member's_sign": {"agree": 3, "disagree": 0}, "on_each_pair's_order": {"agree": 3, "disagree": 0}, "mean_difference": -1.91, "mean_absolute_difference_as_percent_of_the_mean_size": 29.3, "mean_absolute_difference_in_changes_between_members_as_percent_of_their_mean_size": 63.4}, "LAK against r²SCAN": {"on_each_member's_sign": {"agree": 3, "disagree": 0}, "on_each_pair's_order": {"agree": 2, "disagree": 1}, "mean_difference": 1.86, "mean_absolute_difference_as_percent_of_the_mean_size": 28.6, "mean_absolute_difference_in_changes_between_members_as_percent_of_their_mean_size": 56.2}, "HSE06 against r²SCAN": {"on_each_member's_sign": {"agree": 2, "disagree": 1}, "on_each_pair's_order": {"agree": 0, "disagree": 3}, "mean_difference": -6.27, "mean_absolute_difference_as_percent_of_the_mean_size": 128.6, "mean_absolute_difference_in_changes_between_members_as_percent_of_their_mean_size": 623.5}, "r²SCAN with spin–orbit coupling against r²SCAN": {"on_each_member's_sign": {"agree": 3, "disagree": 0}, "on_each_pair's_order": {"agree": 3, "disagree": 0}, "mean_difference": 0.937, "mean_absolute_difference_as_percent_of_the_mean_size": 16.9, "mean_absolute_difference_in_changes_between_members_as_percent_of_their_mean_size": 79.4}}}, {"quantity": "the mean weak-field Hall coefficient at 295 K, for equal relaxation times, in 1e-10 m³/C", "methods_and_checks": ["Plane-wave PAW DFT, on perfect crystals at zero pressure, some of which may really be disordered, or stable only at another pressure or temperature. The main method is r²SCAN. Every method takes the main one's 0 K lattice. The transport is semiclassical, and the scattering isn't calculated: all states are assumed to have equal times. The mean is a third of the Hall tensor's trace, and is negative for electrons. Our Hall coefficients missed their lab check, which was fixed beforehand for equal paths. In 15 nonmagnetic compounds at room temperature, two of them silicides and none an aluminide, the main method's differed from the measured ones by a median 59%, with one sign wrong, and 5 of 14 elements' signs were wrong too. For equal times the compounds' differed by 57%, with no sign wrong. With the phonons' own scattering they differed by 39%, with no sign wrong, in the 14 that gave a value. Most of the measurements are of films or were read off figures, and three doubtful ones were left out. Other studies of three of our worst misses, which we looked for only afterwards, differ from those used by up to tenfold and lie nearer to ours, so these figures may overstate our errors up to twofold."], "members": [{"member": "V3Sb (Pm-3n)", "note": "In HSE06 the program found a gap on its coarse mesh, and warned that it may be false. In r²SCAN the Hall tensor's terms change sharply with energy, which our row of energies may not resolve, so at 295 K it may be 10% off or more.", "r²SCAN": 5.41, "PBEsol": 1.25, "LAK": 8.13, "HSE06": -11.4, "r²SCAN with spin–orbit coupling": 5.61}, {"member": "Nb3Sb (Pm-3n)", "note": "The mean Hall coefficient's sign depends on the scattering: r²SCAN's for equal paths is the opposite of that for equal times, and so may be wrong. In r²SCAN its bands' parts of the mean Hall coefficient for equal paths nearly cancel, so unequal scattering could change even its sign.", "r²SCAN": -1.45, "PBEsol": -0.117, "LAK": 0.671, "HSE06": -1.55, "r²SCAN with spin–orbit coupling": 1.59}, {"member": "Ta3Sb (Pm-3n)", "note": "In r²SCAN its bands' parts of the mean Hall coefficient for equal paths nearly cancel, so unequal scattering could change even its sign.", "r²SCAN": 0.776, "PBEsol": 1.99, "LAK": 3.11, "HSE06": -0.967, "r²SCAN with spin–orbit coupling": 13.0}], "agreement": {"margin": 0.05, "all methods": {"on_each_member's_sign": {"agree": 0, "disagree": 3}, "on_each_pair's_order": {"agree": 1, "disagree": 2}}, "PBEsol against r²SCAN": {"on_each_member's_sign": {"agree": 3, "disagree": 0}, "on_each_pair's_order": {"agree": 2, "disagree": 1}, "mean_difference": -0.538, "mean_absolute_difference_as_percent_of_the_mean_size": 87.8, "mean_absolute_difference_in_changes_between_members_as_percent_of_their_mean_size": 80.1}, "LAK against r²SCAN": {"on_each_member's_sign": {"agree": 2, "disagree": 1}, "on_each_pair's_order": {"agree": 3, "disagree": 0}, "mean_difference": 2.39, "mean_absolute_difference_as_percent_of_the_mean_size": 94.0, "mean_absolute_difference_in_changes_between_members_as_percent_of_their_mean_size": 8.7}, "HSE06 against r²SCAN": {"on_each_member's_sign": {"agree": 1, "disagree": 2}, "on_each_pair's_order": {"agree": 1, "disagree": 2}, "mean_difference": -6.22, "mean_absolute_difference_as_percent_of_the_mean_size": 244.3, "mean_absolute_difference_in_changes_between_members_as_percent_of_their_mean_size": 243.6}, "r²SCAN with spin–orbit coupling against r²SCAN": {"on_each_member's_sign": {"agree": 2, "disagree": 1}, "on_each_pair's_order": {"agree": 2, "disagree": 1}, "mean_difference": 5.15, "mean_absolute_difference_as_percent_of_the_mean_size": 202.5, "mean_absolute_difference_in_changes_between_members_as_percent_of_their_mean_size": 175.3}}}, {"quantity": "the transverse magnetoresistance at 295 K, in 10 T and for a path of 10 nm, in %", "methods_and_checks": ["Plane-wave PAW DFT, on perfect crystals at zero pressure, some of which may really be disordered, or stable only at another pressure or temperature. The main method is r²SCAN. Every method takes the main one's 0 K lattice. The transport is semiclassical, and the scattering isn't calculated: all states are assumed to have equal paths. It's a mean over three axes at right angles, and has no lab check."], "members": [{"member": "V3Sb (Pm-3n)", "note": "In HSE06 the program found a gap on its coarse mesh, and warned that it may be false.", "r²SCAN": 5.1, "PBEsol": 4.1, "LAK": 6.4, "HSE06": 8.7, "r²SCAN with spin–orbit coupling": 4.7}, {"member": "Nb3Sb (Pm-3n)", "r²SCAN": 5.5, "PBEsol": 4.9, "LAK": 6.0, "HSE06": 6.1, "r²SCAN with spin–orbit coupling": 4.8}, {"member": "Ta3Sb (Pm-3n)", "r²SCAN": 4.6, "PBEsol": 4.0, "LAK": 4.7, "HSE06": 5.0, "r²SCAN with spin–orbit coupling": 2.9}], "agreement": {"margin": 0.01, "all methods": {"on_each_member's_sign": {"agree": 3, "disagree": 0}, "on_each_pair's_order": {"agree": 2, "disagree": 1}}, "PBEsol against r²SCAN": {"on_each_member's_sign": {"agree": 3, "disagree": 0}, "on_each_pair's_order": {"agree": 3, "disagree": 0}, "mean_difference": -0.733, "mean_absolute_difference_as_percent_of_the_mean_size": 14.5, "mean_absolute_difference_in_changes_between_members_as_percent_of_their_mean_size": 44.4}, "LAK against r²SCAN": {"on_each_member's_sign": {"agree": 3, "disagree": 0}, "on_each_pair's_order": {"agree": 2, "disagree": 1}, "mean_difference": 0.633, "mean_absolute_difference_as_percent_of_the_mean_size": 12.5, "mean_absolute_difference_in_changes_between_members_as_percent_of_their_mean_size": 133.3}, "HSE06 against r²SCAN": {"on_each_member's_sign": {"agree": 3, "disagree": 0}, "on_each_pair's_order": {"agree": 2, "disagree": 1}, "mean_difference": 1.53, "mean_absolute_difference_as_percent_of_the_mean_size": 30.3, "mean_absolute_difference_in_changes_between_members_as_percent_of_their_mean_size": 355.6}, "r²SCAN with spin–orbit coupling against r²SCAN": {"on_each_member's_sign": {"agree": 3, "disagree": 0}, "on_each_pair's_order": {"agree": 3, "disagree": 0}, "mean_difference": -0.933, "mean_absolute_difference_as_percent_of_the_mean_size": 18.4, "mean_absolute_difference_in_changes_between_members_as_percent_of_their_mean_size": 144.4}}}]}